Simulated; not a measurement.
{"formula": "(CH6N3)(BF4)", "space_group": "R3m", "property": "spin–orbit splittings at the band edges", "method": {"name": "r²SCAN with spin–orbit coupling", "program": "dft", "known_error": "In our tests on 11 semiconductors with no atom heavier than tellurium, r²SCAN's split-off energies were typically 5% under the measured ones (in Carrier and Wei, arXiv:cond-mat/0403409), while its gaps are usually too narrow, and its spin splittings have had only one test against measurement (Sakano et al., arXiv:1205.3005)."}, "notes": ["The bands, and so the gap, were made self-consistent with spin–orbit coupling, with no atom moved.", "Coordinates of k are in the reciprocal axes of the conventional cell.", "The remaining notes are on the crystal's structure and ground state.", "In a crystal of molecules, the gap in r²SCAN+rVV10 was typically 35 to 45% narrower than by G₀W₀ in our tests."], "structure": {"cell": {"a": 7.356, "c": 8.255}, "sites": [["C", "3a", 0, 0, 0], ["H", "18c", 0.0275, 0.2903, 1.0033], ["B", "3a", 0, 0, 0.5863], ["N", "9b", 0.1044, 0.8956, 0.9992], ["F", "3a", 0, 0, 0.4185], ["F", "9b", 0.2297, 0.7703, 0.3123]], "relaxed_in": "r²SCAN+rVV10", "starting_structure": "a measured one from the Crystallography Open Database"}, "values": {"r²SCAN_gap_without_the_coupling_eV": 6.25, "r²SCAN_gap_with_the_coupling_eV": 6.25, "valence_top_at": "zone-boundary point k = (0.5, 0.5, 0)", "conduction_bottom_at": "zone-boundary point k = (0, 1, 0.5)", "valence_spin_splitting_meV": 0, "valence_spin_splitting_coefficient_α_eV_Å": "under 0.05", "conduction_spin_splitting_meV": 0, "conduction_spin_splitting_coefficient_α_eV_Å": "under 0.05"}, "measured": ["Measured: optical gap 6.42 eV (UV transmission cut-off edge)."], "ground_state": {"method": "r²SCAN+rVV10", "program": "dft", "energy_above_hull_meV_per_atom": 8, "magnetic_order": "none"}, "notes_on_the_results": {"notes": ["Without the coupling, neither edge is a threefold level that lies clear of the other bands, so no split-off energy is given.", "Spins at the valence edge: the band's two branches lie within 1 meV of each other. Near the zone-boundary point k = (0.5, 0.5, 0) they have no splitting that is linear in k, or one with a coefficient under 0.05 eV Å.", "Spins at the conduction edge: the band's two branches lie within 1 meV of each other. Near the zone-boundary point k = (0, 1, 0.5) they have no splitting that is linear in k, or one with a coefficient under 0.05 eV Å.", "The remaining notes are on the crystal's structure and ground state.", "Its volume ends 12% smaller and its cell's c ends 9% shorter than in the measured structure from which it began. The calculation leaves out thermal and zero-point expansion."]}, "run_times": {"this_property": ["r²SCAN single point, 2 runs (15 atoms): 8 s (108 k-points) and 13 s (275 k-points) on 4 vCPUs (AMD EPYC).", "r²SCAN single point with band energies, 2 runs (15 atoms, 108 k-points): 9 s (bands at 26 k-points) and 10 s (bands at 71 k-points) on 4 vCPUs (AMD EPYC).", "r²SCAN+SOC single point with band energies (15 atoms, 108 k-points, with a search for the band edges over many further k-points): 12 s on 16 vCPUs (AMD EPYC).", "Together these used 5.9 vCPU-minutes."]}}